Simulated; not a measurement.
{"formula": "Zn(BH4)2", "space_group": "I4_122", "property": "orbital make-up of the electronic states", "method": {"name": "r²SCAN, with Löwdin's projections of the states", "program": "our DFT code", "known_error": "In our tests on 61 crystals, our DFT code and VASP agreed within 0.05 eV on a centre and 1 point on a share nine times in ten, but another choice of orbitals often changes a share by 10 to 60% of itself, and typically moves a centre by 0.1 eV, or by 0.3 for an early metal's d and 0.7 for a metal's p."}, "notes": ["Our DFT code projects the states on free atoms' orbitals, made orthogonal by Löwdin's method, and our own script averages over energy, so counts and shares are approximate.", "A shell's centre is the mean energy of the middle 80% of its filled states, over all its element's atoms, and its marks are the means around their 10% and 90% points. Its count includes its share of the bonds, so a formally empty shell has one too.", "In our tests against measurement (in arXiv:1505.05245 and arXiv:2007.11150), r²SCAN put the d states of Zn and Cd 1.6 to 3.2 eV too high.", "Energies are from the valence-band top, and states are counted down to −12 eV, or −17 for Zn 3d and B 2p. A shell may have gaps between its marks, so its centre is a mean and needn't be a level. Weight in a distant band can pull a mark far out, and the centre too.", "The shares of the highest filled and the lowest empty state are means over any states that are degenerate with them. Those within 0.3 eV can differ, since a flatter band nearby can outweigh that state.", "The remaining notes are on the crystal's structure and ground state.", "The gap in r²SCAN is typically 20 to 30% too narrow, by our tests."], "caution": "Some of these results are doubtful; see the notes after them.", "structure": {"cell": {"a": 6.863, "c": 12.187}, "sites": [["Zn", "4a", 0, 0, 0], ["B", "8f", 0.9356, 0.25, 0.125], ["H", "16g", 0.0474, 0.2479, 0.2044], ["H", "16g", 0.1085, 0.6673, 0.3874]], "relaxed_in": "r²SCAN", "starting_structure": "a calculated one from the Materials Project"}, "values": {"filled_shells": {"Zn 3d": {"electrons_per_atom": 10.0, "centre_eV": -5.02, "lower_mark_eV": -5.4, "upper_mark_eV": -3.6}, "B 2p": {"electrons_per_atom": 2.9, "centre_eV": -1.84, "lower_mark_eV": -4.3, "upper_mark_eV": -0.7}, "H 1s": {"electrons_per_atom": 1.0, "centre_eV": -3.19, "lower_mark_eV": -7.9, "upper_mark_eV": -0.8}}, "shares_within_0.3_eV_of_the_valence_band_top_percent": {"H 1s": 46, "B 2p": 43, "Zn 3d": 10, "the rest": 1}, "shares_within_0.3_eV_of_the_conduction_band_bottom_percent": {"H 1s": 13, "B 2p": 3, "the rest": 84}, "shares_of_the_highest_filled_state_percent": {"H 1s": 48, "B 2p": 42, "Zn 3d": 10, "the rest": 1}, "shares_of_the_lowest_empty_state_percent": {"H 1s": 11, "B 2p": 3, "the rest": 86}}, "ground_state": {"method": "r²SCAN", "program": "our DFT code", "energy_above_hull_meV_per_atom": 6, "magnetic_order": "none"}, "notes_on_the_results": {"notes": ["The rest of the states lies in shells that aren't named, such as most elements' outer s, or in no orbital, as between the atoms. At the conduction-band bottom it is so large that the named shells are a poor description. Most metals' empty p shells aren't projected on, so their neighbours' counts and shares take in part of that weight.", "The remaining notes are on the crystal's structure and ground state.", "Learned potentials relaxed some other structures of this formula and put them higher, and DFT didn't calculate them, so one may still be lower."]}, "run_times": {"this_property": ["Our DFT code, r²SCAN single point with density of states (22 atoms, 5×5×5 k-mesh, 10×10×10 k-mesh for the density of states): 20 s on 16 vCPUs (Intel Xeon)."]}}